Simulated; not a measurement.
{"formula": "Sr2CuAu4Ga3", "space_group": "P-4m2", "property": "Bader charges", "method": {"name": "r²SCAN, with Bader's analysis of the density", "program": "our DFT code", "known_error": "In our tests on over 100 crystals, our DFT code's and VASP's mean charges of an element differed by 0.01 e in the median, and by about 0.3 e at most, in perchlorates, where our DFT code's match a calculation with all the electrons."}, "notes": ["Sites are numbered by element in the order of the structure's list, and are given only where an element's atoms differ by 0.05 e or more.", "A Bader charge is not an oxidation state: in a salt it's usually smaller, and in an alloy it also counts how the atoms share the space.", "Our own script averages the atoms' charges, and gives any maximum of the density on a bond between two like atoms of a non-metal or metalloid to those atoms.", "Electrons between the atoms, as in an electride, count as an atom's unless the density has a maximum there.", "The values leave out spin–orbit coupling."], "values": {"mean_charges_e": {"Sr": 1.45, "Cu": 0.05, "Au": -1.0, "Ga": 0.35}, "charges_of_unlike_sites_e": {"Au1": -0.87, "Au2": -0.88, "Au3": -1.13, "Ga1": 0.31, "Ga2": 0.38}, "mean_basin_volumes_Å3": {"Sr": 18.9, "Cu": 15.8, "Au": 26.8, "Ga": 16.7}}, "structure": {"cell": {"a": 4.513, "c": 10.347}, "sites": [["Sr", "2g", 0, 0.5, 0.2448], ["Cu", "1a", 0, 0, 0], ["Au", "1c", 0.5, 0.5, 0.5], ["Au", "1d", 0, 0, 0.5], ["Au", "2g", 0, 0.5, 0.8744], ["Ga", "1b", 0.5, 0.5, 0], ["Ga", "2g", 0, 0.5, 0.6269]], "relaxed_in": "r²SCAN", "starting_structure": "a calculated one from the Alexandria database"}, "ground_state": {"method": "r²SCAN", "program": "our DFT code", "energy_above_hull_meV_per_atom": 30, "magnetic_order": "none"}, "run_times": {"this_property": ["Our DFT code, r²SCAN single point with Bader charges (10 atoms, 432 k-points): 60 s on 4 vCPUs (AMD EPYC)."]}}